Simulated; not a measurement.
{"title": "F* + H* → HF(g), at facing atoms of two dimer rows (Ge–F and Ge–H) on Si(001)-2×1", "sort": "recombinative desorption", "process": "epitaxy on Si from the vapour, or its doping, pretreatment or contamination", "equation": "F* + H* → HF(g)", "surface": "Si(001)-2×1: rows of dimers, eight to a cell. It is clean but for the reacting site. The site is facing atoms of two dimer rows (Ge and Ge), of which the first bears F and the second H. In the equation, * marks a group on the surface.", "series": [{"series": "recombinative desorption, as the reaction changes (crystal: Si; face: (001)-2×1; cover of the other sites: none; site: facing atoms of two dimer rows; site's atoms: Ge and Ge)", "what_changes": "the reaction", "here": "F* + H* → HF(g), at facing atoms of two dimer rows (Ge–F and Ge–H)"}, {"series": "recombinative desorption, as the site changes (reaction: F* + H* → HF(g); crystal: Si; face: (001)-2×1; cover of the other sites: none; site's atoms: Ge and Ge)", "what_changes": "the site", "here": "at facing atoms of two dimer rows (Ge–F and Ge–H)"}, {"series": "recombinative desorption, as the site's atoms change (reaction: F* + H* → HF(g); crystal: Si; face: (001)-2×1; cover of the other sites: none; site: facing atoms of two dimer rows)", "what_changes": "the site's atoms", "here": "at facing atoms of two dimer rows (Ge–F and Ge–H)"}, {"series": "recombinative desorption, as the cover of the other sites changes (reaction: F* + H* → HF(g); crystal: Si; face: (001)-2×1; at facing atoms of two dimer rows (Ge–F and Ge–H))", "what_changes": "the cover of the other sites", "here": "none"}], "method": {"slab": "The slab has 7 atomic layers, and was built at the bulk's r²SCAN+rVV10 lattice constants. Its lowest two layers are held, as is the underside's ending of H. The top's reconstruction and cover were chosen, and weren't tested against others. For this record DFT relaxed all but the 64 held atoms of the slab's 146 (Ge₂Si₁₁₀H₃₃F), in a periodic cell of 15.37 by 15.37 Å at 90° (2.36 nm²) that is 22.5 Å high.", "dft": "Plane-wave PAW DFT in our DFT code, with a cutoff of 570 eV (around which the plane waves fade out), the single k-point (0.25, 0.25), Gaussian smearing of 0.02 eV and a dipole correction. Each gas is one molecule in a box, at the same cutoff. Structures were converged on r²SCAN+rVV10's own forces, to 0.03 eV/Å unless a doubt says otherwise, by our optimiser, in which a learned potential only chooses the next point. Each energy is then a single point with a search for lower electronic states, magnetic ones included. The values in HSE06-D3(BJ), rev-vdW-DF2 and RPBE are such single points on r²SCAN+rVV10's structures, and not those methods' own minima or saddles. RPBE has no dispersion term, so can put a state that dispersion binds, as it does a large adsorbed molecule, far too high.", "search": "Paths were searched with the potential PET-MAD (PET-MAD-S 1.6, learned from r²SCAN without spin), with D3(BJ) added. From 1 choice of reacting atoms it relaxed 95 poses with the bonds half made, tried to climb from 1 of them to saddles, and drove the bonds from 10 other starts, and found 11 paths, repeats included. One of the lowest paths was then tried in DFT. Each saddle has a negative curvature in DFT, and was followed down on both sides. A lower path, or another reaction altogether, may exist.", "zero_point_terms": "They are harmonic, from the vibrations of 10 atoms at and around the reacting bonds, with all the others held. Each is for r²SCAN+rVV10's own states, and needn't suit a method whose value is between others."}, "known_errors": ["This sort of step missed our check against measurements. Against 6 measured barriers to the desorption of H₂ from Si, Ge and diamond, and of HCl and HBr from Ge, with zero-point terms added and the lowest of our mechanisms for each, r²SCAN+rVV10 was off by 0.33 eV on average (15% of their mean size), and too high in 4. On the same structures the error was 0.34 eV (15%) in HSE06-D3(BJ), 0.43 eV (19%) in rev-vdW-DF2, 0.49 eV (21%) in RPBE. Of 8 differences over 0.3 eV between those cases, r²SCAN+rVV10 had the right sign in 8, and was off by 0.63 eV (39%) on average. Most of the references rest on desorption peaks with an assumed prefactor, and are uncertain by about 15%. The largest misses, on diamond, are each for one mechanism. ", "In 94 random steps of this kind, a second search with two to four times the tries found a path more than 0.1 eV lower, or one with no barrier, in 6, where barriers averaged 1.0 eV. Six slower ones hadn't ended, and neither search can find a mechanism that wasn't among its routes.", "On our structures, mostly of non-metals, VASP's single points repeated 133 of r²SCAN+rVV10's barriers to 0.008 eV on average (1% of their mean size), and 159 reaction energies to 0.012 eV (1%). A finer k-mesh moved such values by under 0.01 eV on average (under 1%), and by 0.17 eV at most.", "Energies are electronic ones, extrapolated to no smearing, with no zero-point, thermal or entropy terms and no spin–orbit coupling. They hold for this slab and coverage, and the slab's size wasn't varied for this case."], "doubts": ["Some of these results are doubtful; see the notes after them."], "reacting_bonds": {"site_and_mechanism": "the two groups join and leave", "bonds_to_form": ["F145–H146"], "bonds_to_break": ["Ge10–H146"], "bonds_free_to_break_or_stay": ["Ge11–F145"]}, "outcome": "One saddle was found on the path.", "values": [{"quantity": "barrier", "definition": "The energy of the saddle less that of the surface before the step. The path itself starts 0.24 eV above the latter, and no barrier between those two was calculated.", "eV": {"r²SCAN+rVV10": 1.89, "HSE06-D3(BJ)": 1.91, "rev-vdW-DF2": 1.36, "RPBE": 1.49}, "agreement": "The slab's 3 methods with dispersion span 0.55 eV, or 29% of r²SCAN+rVV10's value.", "zero_point_term_to_add_eV": {"r²SCAN+rVV10": -0.11}}, {"quantity": "reverse barrier", "definition": "The energy of the saddle less that of the path's end.", "eV": {"r²SCAN+rVV10": 0.74, "HSE06-D3(BJ)": 1.0, "rev-vdW-DF2": 0.7, "RPBE": 0.87}, "agreement": "The slab's 3 methods with dispersion span 0.30 eV, or 41% of r²SCAN+rVV10's value.", "zero_point_term_to_add_eV": {"r²SCAN+rVV10": -0.13}}, {"quantity": "reaction energy", "definition": "The energy of the products apart less that of the surface before the step. It's negative where the step releases energy. The surface after is the lowest of 3 relaxed forms.", "eV": {"r²SCAN+rVV10": 1.49, "HSE06-D3(BJ)": 1.23, "rev-vdW-DF2": 0.95, "RPBE": 0.72}, "agreement": "The slab's 3 methods with dispersion agree on the sign, and span 0.54 eV, or 36% of r²SCAN+rVV10's value. RPBE, without dispersion, has the same sign as r²SCAN+rVV10.", "zero_point_term_to_add_eV": {"r²SCAN+rVV10": -0.02}}, {"quantity": "reaction energy before anything leaves", "definition": "The energy of the path's end less that of the surface before the step.", "eV": {"r²SCAN+rVV10": 1.15, "HSE06-D3(BJ)": 0.91, "rev-vdW-DF2": 0.66, "RPBE": 0.62}, "agreement": "The slab's 3 methods with dispersion agree on the sign, and span 0.49 eV, or 43% of r²SCAN+rVV10's value. RPBE, without dispersion, has the same sign as r²SCAN+rVV10.", "zero_point_term_to_add_eV": {"r²SCAN+rVV10": 0.02}}, {"quantity": "desorption energy of what leaves", "definition": "The energy of the products apart less that of the path's end. It includes the surface's relaxation afterwards, and no barrier to it was searched for.", "eV": {"r²SCAN+rVV10": 0.34, "HSE06-D3(BJ)": 0.32, "rev-vdW-DF2": 0.29, "RPBE": 0.1}, "agreement": "The slab's 3 methods with dispersion agree on the sign, and span 0.05 eV, or 15% of r²SCAN+rVV10's value. RPBE, without dispersion, has the same sign as r²SCAN+rVV10.", "zero_point_term_to_add_eV": {"r²SCAN+rVV10": -0.04}}], "rate_constants": {"about": "log₁₀ of rates in s⁻¹ over one saddle at one site, by harmonic transition-state theory. Each takes its method's energies, and r²SCAN+rVV10's quantum vibrations of the atoms that the zero-point terms cover, with those under 50 cm⁻¹ raised to that. The spread is that of the methods with dispersion. It isn't the whole error, since tunnelling, other paths, anharmonic motion and the other atoms' entropy are left out. None is given where a barrier is too low for the theory, or from a molecule that the method binds by under 3kT. They haven't been checked against measurements, and aren't rates of growth or etching.", "tables": [{"of": "From the surface before the step over the saddle.", "rates": [{"celsius": 400, "log10_per_second": {"r²SCAN+rVV10": -0.2, "HSE06-D3(BJ)": -0.3, "rev-vdW-DF2": 3.8, "RPBE": 2.8}, "spread_in_decades": 4.1}, {"celsius": 600, "log10_per_second": {"r²SCAN+rVV10": 3.0, "HSE06-D3(BJ)": 2.9, "rev-vdW-DF2": 6.0, "RPBE": 5.3}, "spread_in_decades": 3.1}, {"celsius": 800, "log10_per_second": {"r²SCAN+rVV10": 5.0, "HSE06-D3(BJ)": 4.9, "rev-vdW-DF2": 7.5, "RPBE": 6.9}, "spread_in_decades": 2.6}, {"celsius": 1000, "log10_per_second": {"r²SCAN+rVV10": 6.3, "HSE06-D3(BJ)": 6.3, "rev-vdW-DF2": 8.4, "RPBE": 7.9}, "spread_in_decades": 2.1}]}, {"of": "Backwards from the path's end over the saddle. The molecule can desorb instead, so this doesn't rank gases by how readily they react.", "rates": [{"celsius": 400, "log10_per_second": {"r²SCAN+rVV10": 7.0, "HSE06-D3(BJ)": 5.1, "rev-vdW-DF2": 7.3, "RPBE": null}, "spread_in_decades": 2.2}, {"celsius": 600, "log10_per_second": {"r²SCAN+rVV10": 8.1, "HSE06-D3(BJ)": 6.6, "rev-vdW-DF2": 8.3, "RPBE": null}, "spread_in_decades": 1.7}, {"celsius": 800, "log10_per_second": {"r²SCAN+rVV10": 8.7, "HSE06-D3(BJ)": 7.5, "rev-vdW-DF2": null, "RPBE": null}}]}]}, "notes": ["HSE06-D3(BJ)'s values are less sure, since the program warned of the surface before the step, the saddle, the path's end and the surface after the step (dispersion reference change)."], "states": {"about": "All of these are r²SCAN+rVV10's, unless a key names another method. An atom's number is its place in the cell, and a bonded neighbour is any atom within about 1.3 times the sum of the covalent radii, which at a saddle can be a mere contact. Energies count from the surface before the step, with any arriving gas far away. An imaginary wavenumber is from DFT's curvature along a direction that the optimiser's model gave, so its size is a lower limit. Stiff vibrations are the harmonic ones above 1300 cm⁻¹, of the atoms around the reacting bonds alone. Bader's charges are left out where their basins were doubtful, and on a slab with covalent bonds between like atoms, where their signs can mislead. Löwdin's are on another scale, and are too positive by the electrons that their orbitals miss, as their mean shows. Atoms' moments are Hirshfeld's. A slab's gap and edges are those of the whole thin slab at its k-points, surface states and underside included, so they aren't the material's own. Those points omit Γ, so they can overstate even the slab's gap, and serve only to compare states. Where a molecule has no bound empty level, its LUMO is a state of its box. The dipole is the whole cell's, and is positive where its positive end is on top.", "in_order": [{"state": "the surface before the step", "is": "a minimum", "energy_eV": 0.0, "lengths_Å": {"F145–H146": 4.06, "Ge10–H146": 1.53, "Ge11–F145": 1.76}, "stiff_vibrations_per_cm": [2088], "bonded_neighbours_Å": {"Ge10": "H146 1.53, Si26 2.40, Si22 2.40, Si9 2.43", "Ge11": "F145 1.76, Si23 2.40, Si27 2.40, Si12 2.46", "F145": "Ge11 1.76", "H146": "Ge10 1.53"}, "loewdin_charges_e": {"Ge10": 0.07, "Ge11": 0.54, "F145": -0.48, "H146": 0.01, "mean of all atoms": 0.04}, "moments_muB": {"cell": 0.0, "Si9": 0.58, "Si12": -0.57}, "gap_eV": {"r²SCAN+rVV10": 0.6, "HSE06-D3(BJ)": 0.92}, "band_edges_from_the_vacuum_eV": {"r²SCAN+rVV10": {"highest_filled": -5.34, "lowest_empty": -4.74}, "HSE06-D3(BJ)": {"highest_filled": -5.49, "lowest_empty": -4.57}}, "dipole_e_Å": -0.43}, {"state": "the path's start", "is": "a minimum", "energy_eV": 0.24, "lengths_Å": {"F145–H146": 4.16, "Ge10–H146": 1.53, "Ge11–F145": 1.77}}, {"state": "the saddle", "is": "a saddle", "energy_eV": 1.89, "lengths_Å": {"F145–H146": 1.31, "Ge10–H146": 1.79, "Ge11–F145": 2.08}, "angles_deg": {"Ge10–H146–F145": 158, "Ge11–F145–H146": 142}, "imaginary_wavenumber_per_cm": 1151, "bonded_neighbours_Å": {"Ge10": "H146 1.79, Si22 2.41, Si26 2.41, Si9 2.52", "Ge11": "F145 2.08, Si27 2.37, Si23 2.37, Si12 2.65", "F145": "Ge11 2.08", "H146": "Ge10 1.79"}, "loewdin_charges_e": {"Ge10": -0.11, "Ge11": 0.38, "F145": -0.46, "H146": 0.24, "mean of all atoms": 0.04}, "gap_eV": {"r²SCAN+rVV10": 0.4, "HSE06-D3(BJ)": 0.75}, "dipole_e_Å": -0.34}, {"state": "the path's end", "is": "a minimum", "energy_eV": 1.15, "lengths_Å": {"F145–H146": 0.94, "Ge10–H146": 2.42, "Ge11–F145": 2.95}, "stiff_vibrations_per_cm": [3597], "bonded_neighbours_Å": {"Ge10": "Si9 2.44, Si22 2.46, Si26 2.46", "Ge11": "Si27 2.38, Si23 2.38, Si12 2.43", "F145": "H146 0.94", "H146": "F145 0.94"}, "loewdin_charges_e": {"Ge10": -0.23, "Ge11": 0.23, "F145": -0.45, "H146": 0.47, "mean of all atoms": 0.04}, "gap_eV": {"r²SCAN+rVV10": 0.58, "HSE06-D3(BJ)": 0.96}, "dipole_e_Å": -0.37}, {"state": "the surface after the step", "is": "a minimum", "bonded_neighbours_Å": {"Ge10": "Si9 2.45, Si22 2.47, Si26 2.47", "Ge11": "Si27 2.38, Si23 2.39, Si12 2.41"}, "loewdin_charges_e": {"Ge10": -0.16, "Ge11": 0.17, "mean of all atoms": 0.04}, "gap_eV": {"r²SCAN+rVV10": 0.61, "HSE06-D3(BJ)": 0.99}, "band_edges_from_the_vacuum_eV": {"r²SCAN+rVV10": {"highest_filled": -5.33, "lowest_empty": -4.73}, "HSE06-D3(BJ)": {"highest_filled": -5.49, "lowest_empty": -4.5}}, "dipole_e_Å": -0.29}, {"state": "the leaving gas", "is": "a molecule of HF", "lengths_Å": {"F145–H146": 0.92}, "stiff_vibrations_per_cm": [4096], "bonded_neighbours_Å": {"F145": "H146 0.92", "H146": "F145 0.92"}, "loewdin_charges_e": {"F145": -0.46, "H146": 0.53, "mean of all atoms": 0.04}, "homo_lumo_gap_eV": {"r²SCAN+rVV10": 9.74, "HSE06-D3(BJ)": 10.74}}]}, "structures": {"about": "Positions in Å of the reacting groups and the atoms that hold them, with the vacuum along +z. The slab is periodic in its plane, so two bonded atoms may be printed a cell apart. The minima and saddles are r²SCAN+rVV10's.", "the path's start": "Si9 0.75 7.69 14.56; Ge10 3.14 7.69 15.01; Ge11 8.49 7.69 14.99; Si12 10.97 7.69 15.37; Si22 3.80 5.77 13.74; Si23 7.83 5.68 13.82; Si26 3.80 9.61 13.74; Si27 7.83 9.69 13.82; F145 7.67 7.69 16.55; H146 3.51 7.69 16.49", "the saddle": "Si9 1.06 7.69 14.71; Ge10 3.54 7.69 15.14; Ge11 8.18 7.69 14.82; Si12 10.75 7.69 15.45; Si22 3.80 5.79 13.68; Si23 7.76 5.62 13.73; Si26 3.80 9.58 13.68; Si27 7.76 9.75 13.73; F145 6.46 7.69 16.00; H146 5.16 7.69 15.91", "the path's end": "Si9 0.94 7.69 14.58; Ge10 3.25 7.69 15.36; Ge11 8.63 7.69 14.64; Si12 10.96 7.69 15.33; Si22 3.75 5.86 13.79; Si23 7.79 5.63 13.79; Si26 3.75 9.52 13.79; Si27 7.79 9.74 13.79; F145 6.36 7.69 16.52; H146 5.43 7.69 16.42"}, "notes_on_the_results": {"doubts": ["A further relaxation, which began with an unpaired electron on each lone dangling bond, lowered the surface before the step by 0.24 eV in r²SCAN+rVV10, and the values use that form. The way to it wasn't calculated, and any other state with two such bonds may be too high by about as much."]}, "run_times": ["relaxations with the learned potential PET-MAD and D3(BJ) (146 atoms): 73 s on 8 vCPUs (AMD EPYC).", "r²SCAN+rVV10 relaxation in our DFT code, with the learned potential PET-MAD choosing the steps, 8 runs (144 to 148 atoms): 92 to 305 s each on 16 vCPUs (AMD EPYC, Intel Xeon).", "r²SCAN+rVV10 single point in our DFT code, with a search for lower electronic states, 11 runs (144 to 146 atoms): 206 to 995 s each on 16 vCPUs (AMD EPYC, Intel Xeon).", "search for the step's paths with the learned potential PET-MAD and D3(BJ) (146 atoms): 908 s on 16 vCPUs (AMD EPYC).", "r²SCAN+rVV10 search for saddles and their ends in our DFT code, with the learned potential PET-MAD choosing the steps (146 atoms): 2,255 s on 16 vCPUs (Intel Xeon).", "r²SCAN+rVV10 relaxation of a molecule in our DFT code, with the learned potential PET-MAD choosing the steps (2 atoms): 15 s on 8 vCPUs (AMD EPYC).", "r²SCAN+rVV10 single point of a molecule in our DFT code, with a search for lower electronic states (2 atoms): 17 s on 8 vCPUs (AMD EPYC).", "rev-vdW-DF2 single point of a molecule in our DFT code, with a search for lower electronic states (2 atoms): 12 s on 8 vCPUs (AMD EPYC 9755).", "RPBE single point of a molecule in our DFT code, with a search for lower electronic states (2 atoms): 5 s on 8 vCPUs (AMD EPYC 9755).", "HSE06-D3(BJ) single point of a molecule in our DFT code, with a search for lower electronic states (2 atoms): 18 s on 8 vCPUs (AMD EPYC 9755).", "rev-vdW-DF2 single point in our DFT code, with a search for lower electronic states (146 atoms): 286 s on 16 vCPUs (Intel Xeon).", "RPBE single point in our DFT code, with a search for lower electronic states (146 atoms): 124 s on 16 vCPUs (AMD EPYC).", "HSE06-D3(BJ) single point in our DFT code, with a search for lower electronic states (146 atoms): 24 s on one H100.", "rev-vdW-DF2 single points on 3 structures in our DFT code, with a search for lower electronic states (146 atoms): 874 s on 16 vCPUs (Intel Xeon).", "RPBE single points on 3 structures in our DFT code, with a search for lower electronic states (146 atoms): 311 s on 16 vCPUs (Intel Xeon).", "HSE06-D3(BJ) single points on 3 structures in our DFT code, with a search for lower electronic states (146 atoms): 73 s on one H100.", "r²SCAN+rVV10 force constants by finite differences in our DFT code, 4 runs (144 to 146 atoms): 721 to 7,739 s each on 16 vCPUs (AMD EPYC, Intel Xeon).", "r²SCAN+rVV10 force constants by finite differences in our DFT code (2 atoms): 58 s on 8 vCPUs (AMD EPYC 9755)."]}